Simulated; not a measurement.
{"formula": "Tl3PaBr7", "space_group": "Cm", "property": "relaxed structure and formation energy", "method": {"name": "r²SCAN+rVV10", "program": "dft", "known_error": "On compounds of Pa to Cm in our tests, with or without rVV10, it missed over 50 measured formation enthalpies by 0.07 to 0.08 eV per atom and 147 volumes by 2.2% on average. Its competing phases and elements may have used any of our builds. Put on one zero, their energies agreed within 0.13 meV per atom in nine of ten, but about one magnetic run in fifty ended in another state."}, "notes": ["The values with spin–orbit coupling rest on a further run, with no atom moved and the spins started along c. All the others leave it out. With Pa to Cm we haven't tested the coupling's effect on the formation energy against measurement, and it can differ much between functionals and between programs.", "The hull is built from a list of measured and predicted phases of these elements, in the same method. Most of those were relaxed by a learned potential and then loosely by DFT, which in a few left the potential's cell as it was.", "In our tests the cohesive energies of Th to Cm missed by up to 1 eV per atom.", "Without spin–orbit coupling, which lowers free atoms of Tl, Pb, Bi and Po, the cohesive energy is too high.", "A label such as Tl1 counts that element's sites, in the structure's order.", "Our list of phases has no other structure of this formula, so none was compared.", "Few compounds of Pa have been made, so a missing competing phase is likelier than usual.", "A partly filled 5f shell has several states in r²SCAN, and a calculation can end in one that is up to 0.1 eV per atom above the lowest, with another gap and another ranking of the magnetic orders.", "The moments on protactinium are the spins alone, without the orbital moment, which opposes the spin and is usually as large or larger. The real moments on protactinium, and their order, may be quite different, or they may vanish.", "Protactinium has no stable isotope, so this crystal is radioactive.", "Its two gaps alone don't show whether spin–orbit coupling has inverted the bands.", "With spin–orbit coupling a gap in r²SCAN+rVV10 is usually too narrow, unless the bands are inverted, so it needn't be nearer the real one than the gap without.", "r²SCAN+rVV10 can choose the wrong magnetic order, or give one to a crystal that really has none."], "caution": "Some of these results are doubtful; see the notes after them.", "values": {"formation_energy_eV_per_atom": -1.27, "energy_above_hull_meV_per_atom": 51, "cohesive_energy_eV_per_atom": 3.48, "band_gap_eV": 1.05, "gap_is_direct": true, "least_direct_gap_eV": 1.05, "density_g_per_cm3": 6.0, "volume_Å3_per_atom": 35.31, "magnetic_order": "ferromagnetic", "kind_of_order_is_decided_in_this_method": false, "net_moment_μB_per_formula_unit": 1.0, "formation_energy_with_spin_orbit_eV_per_atom": -1.22, "band_gap_with_spin_orbit_eV": 0.8, "dimensions_of_bonding": 3, "is_polar": true, "nearest_neighbours_Å": {"Pa–Br": 2.79, "Tl–Br": 3.08}, "neighbours": {"Tl1": "7 Br at 3.17 to 3.51 Å", "Tl2": "7 Br at 3.08 to 3.56 Å", "Pa": "7 Br at 2.79 to 3.07 Å", "Br1": "1 Pa at 3.07 Å and 3 Tl (2 at 3.08 and 1 at 3.51 Å)", "Br2": "1 Pa at 2.79 Å and 3 Tl (1 at 3.17 and 2 at 3.56 Å)", "Br3, Br4 and Br5": "1 Pa at 2.81 to 2.90 Å and 3 Tl at 3.21 to 3.47 Å"}, "shortest_distances_of_other_pairs_Å": {"Tl–Tl": 3.96}, "lowest_mixture_of_other_formulas": [{"formula": "Tl2PaBr6", "space_group": "P2_1/c", "share_of_atoms": 0.818, "formation_energy_eV_per_atom": -1.403, "structure_is_from": "Alexandria"}, {"formula": "TlBr", "space_group": "Pm-3m", "share_of_atoms": 0.182, "formation_energy_eV_per_atom": -0.954, "structure_is_from": "the Materials Project"}], "energy_above_that_mixture_meV_per_atom": 51}, "structure": {"cell": {"a": 11.242, "b": 9.681, "c": 8.924, "beta": 126.9}, "sites": [["Tl", "2a", 0, 0, 0], ["Tl", "4b", -0.0095, 0.2955, 0.3865], ["Pa", "2a", 0.4327, 0, 0.8311], ["Br", "2a", 0.1164, 0, 0.4635], ["Br", "2a", 0.2697, 0, -0.0255], ["Br", "2a", 0.6446, 0, 0.7596], ["Br", "4b", 0.1285, 0.3182, 0.1419], ["Br", "4b", 0.3717, 0.2708, 0.6592]], "relaxed_in": "r²SCAN+rVV10", "before_relaxation": {"source": "a calculated one from the Alexandria database", "space_group": "Cm", "cell": {"a": 11.521, "b": 10.189, "c": 8.91, "beta": 125.75}, "sites": [["Tl", "2a", 0, 0, 0], ["Tl", "4b", 0.0005, 0.2801, 0.4233], ["Pa", "2a", 0.4432, 0, 0.8679], ["Br", "2a", 0.1388, 0, 0.512], ["Br", "2a", 0.2936, 0, 0.0301], ["Br", "2a", 0.638, 0, 0.7702], ["Br", "4b", 0.1311, 0.3226, 0.1655], ["Br", "4b", 0.3766, 0.2604, 0.693]]}}, "notes_on_the_results": {"notes": ["DFT reaches this structure both by itself and after a learned potential has taken the relaxation's first steps. No distortion of lower symmetry was looked for, except any that an order of spins or orbitals brings, so the crystal may be unstable against one.", "Through its 7 Br, Tl1 shares edges with 6 Tl and 2 Pa, and corners with 2 Tl and 3 Pa. Through its 7 Br, Tl2 shares edges with 6 Tl and 3 Pa, and corners with 2 Tl and 1 Pa. Through its 7 Br, Pa shares edges with 8 Tl, and corners with 5 Tl.", "The formation energy is relative to hcp Tl, tetragonal Pa and solid Br₂.", "The magnetic order is undecided, since the lowest states are too close to rank with confidence. The spins lie 7.4 Å or more apart and hardly couple, so they would be paramagnetic at all but the lowest temperatures.", "The band gap is direct, at the zone-boundary point k = (0, 1, 0). Both edges of the gap belong to the majority spin. r²SCAN puts the filled 5f levels of protactinium too high and the empty ones too low, so the real gap may be much wider than r²SCAN's, as it was by 1.5 to 2 eV in our tests of three dioxides. Here k is in the reciprocal axes of the conventional cell."]}, "run_times": {"relaxation_and_ground_state": ["The learned potential PET-MAD, first guess at the structure, which DFT may not use (11 atoms): 11 s on 4 vCPUs (AMD EPYC).", "r²SCAN+rVV10 single point, 7 runs (11 atoms): from 12 s (24 k-points, light settings) to 45 s (24 k-points, spin-polarised) on 4 vCPUs (Intel Xeon), summing to 3.8 min.", "r²SCAN+rVV10 single point, 4 runs (22 atoms, spin-polarised, light settings): from 13 s to 19 s (both of those: 16 k-points) on 16 vCPUs (Intel Xeon), summing to 65 s.", "r²SCAN+rVV10 relaxation, 5 runs (spin-polarised): from 17 s (11 atoms, 128 k-points, 2 steps) to 67 s (22 atoms, 64 k-points, 2 steps) on 16 vCPUs, summing to 3.1 min.", "r²SCAN+rVV10 single point with band energies, 3 runs (11 atoms, spin-polarised): from 19 s (128 k-points, bands at 41 k-points) to 49 s (128 k-points, bands at 82 k-points) on 16 vCPUs, summing to 88 s.", "r²SCAN+rVV10+SOC single point with band energies, 2 runs (11 atoms, 16 k-points): 29 s (bands at 17 k-points) and 55 s (with a search for the band edges over many further k-points) on 16 vCPUs (Intel Xeon).", "Together these used 2.2 vCPU-hours."]}}